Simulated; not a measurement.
{"formula": "Sc2MoAg", "space_group": "P4/mmm", "property": "electric field gradients and quadrupole couplings", "method": {"name": "r²SCAN", "program": "dft", "known_error": "In our tests on 74 crystals, none a known magnet or with a U, 83 quadrupole couplings lay typically 10% from the measured ones, but small ones can be far off, and in four salts with nearly degenerate d orbitals Fe's Mössbauer splittings were mostly 1.6 to 3 times too large."}, "notes": ["The gradients are for atoms at rest. Vzz is the tensor's principal value of largest size. A coupling is the size of eQVzz/h, for the isotope's tabulated quadrupole moment Q (Stone, IAEA, INDC(NDS)-0833, 2021).", "The gradients are those of the magnetic state, whose order, uneven filling of the orbitals or slight distortion can give a site a gradient or an asymmetry that the structure's symmetry forbids. Where it makes a site's atoms differ, the largest is given. An NQR line leaves out the hyperfine field of that order, which would split it.", "The remaining notes are on the crystal's structure and ground state.", "r²SCAN can give a metal moments that are too large, or that the real one lacks, and can choose the wrong order."], "caution": "Some of these results are doubtful; see the notes after them.", "structure": {"cell": {"a": 3.338, "c": 6.849}, "sites": [["Sc", "2g", 0, 0, 0.2331], ["Mo", "1c", 0.5, 0.5, 0], ["Ag", "1d", 0.5, 0.5, 0.5]], "relaxed_in": "r²SCAN", "starting_structure": "a calculated one from the Alexandria database"}, "values": {"sites": {"Sc": {"Vzz_1e21_V_per_m2": 1.32, "asymmetry": 0.05, "Vzz_axis": "along c", "isotope": "45Sc", "quadrupole_coupling_size_MHz": 7.03, "highest_NQR_line_MHz": 1.51}, "Mo": {"Vzz_1e21_V_per_m2": 7.77, "asymmetry": 0.02, "isotope": "95Mo", "quadrupole_coupling_size_MHz": 4.13, "highest_NQR_line_MHz": 1.24}, "Ag": {"Vzz_1e21_V_per_m2": -9.56, "asymmetry": 0.02}}}, "ground_state": {"method": "r²SCAN", "program": "dft", "energy_above_hull_meV_per_atom": 141, "magnetic_order": "antiferromagnetic"}, "notes_on_the_results": {"notes": ["At Mo and Ag, a coarser mesh of k-points may change the gradient by up to a quarter, or by 0.04 × 10²¹ V/m² where it is small.", "The remaining notes are on the crystal's structure and ground state.", "In its magnetic order, a distortion strains the crystal by up to 0.5%, which is averaged out in the structure that is given."]}, "run_times": {"this_property": ["r²SCAN single point with electric field gradients, 2 runs (8 atoms, spin-polarised): 27 s (1,200 k-points) and 2.2 min (2,496 k-points) on 16 vCPUs."]}}